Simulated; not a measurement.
{"compound": "Hf2(C6H15NSi)2(NMe2)4", "formula": "C20H54Hf2N6Si2", "g_per_mol": 791.8, "ligands_with_charges_guessed_from_their_bond_lengths": {"C6H15NSi": "CC[Si]([N-2])(CC)CC, bound by 1 N to 2 metal atoms in the start", "NMe2": "C[N-]C, bound by 1 N in the start"}, "crystal": "This packing is hypothetical. The start is the measured structure of Ti2(C6H15NSi)2(NMe2)4 (at 100 K, Samuel D. Cosham et al., 2011, doi:10.1021/ic2015644; COD 4327002), with its Ti replaced by Hf. A real crystal of the compound, if there is one, may pack or join in another way, which would probably make it less volatile. As it's used here, it's in P2_1/c and is made of molecules, with 2 C20H54Hf2N6Si2 in a primitive cell.", "method": "Plane-wave PAW DFT in VASP 6.6.1, at 520 eV, without spin–orbit coupling. rev-vdW-DF2 relaxed the crystal, with its cell and in its starting symmetry unless a mode at Γ proved clearly unstable, and the free molecule. r²SCAN-D4, r²SCAN+rVV10 and, in all but the dearest crystals, PBE0-D4 are single points on those structures. The compound is taken to stay this crystal and to evaporate whole: melting, other crystal forms, the loss of a ligand and decomposition weren't calculated, so a value doesn't show that it can be sublimed. Each molecule is in a cube that keeps it over 9 Å from its images, with a dipole correction. The crystal's k-mesh is 2×2×2 for its energies, in a primitive cell of 10.6×11.6×12.8 Å, and repeats over at least 10.5 Å for its relaxation. PBE0's exact exchange is cut off at 7 Å in both phases. No other size of molecule was tried in the vapour. Every method shares rev-vdW-DF2's harmonic vibrations. The crystal has no thermal expansion or disorder, which overstates the entropy of sublimation and the pressure. The gas is ideal, with one conformer and any mirror image. Above its melting point the real pressure is the liquid's, which is lower. The vibrations come from finite differences, of 0.007 Å in the gas and 0.007 Å in the crystal, in a cell of 168 atoms at one k-point, with Phonopy and no dipole–dipole correction. Imaginary modes count as real, and none as under 8 cm⁻¹. By our own approximation, each group that can turn has a weak further spring, so that its entropy tends to a free rotor's and doesn't grow without limit.", "known_errors": ["In a check against measurements, rev-vdW-DF2 met our marks for enthalpies and temperatures, but missed our mark for changes between like compounds. They're mostly halides, carbonyls, cyclopentadienyls and β-diketonates, with no amide or alkoxide. Some vibrations, single points and gases' shapes were redone after its first scores.", "On 69 measured crystals the enthalpy's mean error was 13% in rev-vdW-DF2, 13% in r²SCAN-D4, 19% in r²SCAN+rVV10 and 11% in PBE0-D4, with biases of +8%, +3%, +17% and +3%. Part of that is the measurements', as two of one compound differ by 13% on average, in the 39 that have several. In rev-vdW-DF2 the change between 92 like pairs was off by 14 kJ/mol (81% of its mean size), with the right sign in 40 of the 53 changes of 10 kJ/mol or more.", "On 29, the kelvins at which a measured pressure is reached were off by 8%, 12%, 8% and 12%, in that order of methods, and the pressures by a mean 1.0, 1.6, 1.0 and 1.7 powers of ten. For the 16 metal-organics, hypothetical packings included, log10 of the calculated pressure over the measured one averaged +1.2, +1.9, +0.1 and +2.4, and 9 M(acac)3's entropies of sublimation were 12 to 20% too high, which r²SCAN+rVV10's high enthalpies offset.", "Hypothetical packings were off by 24% in 25 enthalpies and 15% in 6 temperatures, in rev-vdW-DF2. The worst temperature, ZrBr4's, was off by -44%.", "A second DFT program, our DFT code, repeated 44 early crystals' static energies on the same structures. It differed by a mean 1.5% in r²SCAN+rVV10, but was always lower in rev-vdW-DF2: by 4 to 7% for compounds with carbon, and by up to 18% for halides.", "In small crystals, 680 eV (six tested) or finer grids (five) moved the static energies by 0.6% at most. Another 3 Å on the least vacuum and the mesh's least repeat (eleven) moved them by up to 0.3%, or 2% in SbI3. A larger cell for the vibrations moved six crystals' entropies by up to 1.6%, and their lowest optical modes by up to 7%, but in 39 whose first cell had forces of over 0.04 eV/Å it moved the entropy by up to 6%, and in 17 of those a low mode by 10 to 58%. ", "For a random 30 early molecules of over 35 atoms, a longer search of the gas's shapes, from another seed, gained at most 0.6 kJ/mol (0.3% of the static energy). "], "spin": {"net_unpaired_electrons": "0", "about": "No other spin of the crystal's own molecule was calculated. The monomer's spin was chosen separately."}, "sublimation": [{"change": "Hf2(C6H15NSi)2(NMe2)4, crystal → Hf2(C6H15NSi)2(NMe2)4, gas", "static_energy_kJ_per_mol": {"rev-vdW-DF2": 155.2, "r²SCAN-D4": 135.1, "r²SCAN+rVV10": 159.3, "PBE0-D4": 125.3, "range": "34.0 kJ/mol, 24% of their mean size"}, "enthalpy_at_298_K_kJ_per_mol": {"rev-vdW-DF2": 152.8, "r²SCAN-D4": 132.7, "r²SCAN+rVV10": 157.0, "PBE0-D4": 122.9, "range": "34.1 kJ/mol, 24% of their mean size"}, "entropy_at_298_K_and_1_bar_J_per_mol_K": 293, "zero_point_change_kJ_per_mol": -2.8}, {"change": "1/2 Hf2(C6H15NSi)2(NMe2)4, crystal → HfC10H27N3Si (the monomer), gas", "static_energy_kJ_per_mol": {"rev-vdW-DF2": 341.9, "r²SCAN-D4": 344.9, "r²SCAN+rVV10": 362.5, "PBE0-D4": 338.5, "range": "24.0 kJ/mol, 7% of their mean size"}, "enthalpy_at_298_K_kJ_per_mol": {"rev-vdW-DF2": 339.6, "r²SCAN-D4": 342.6, "r²SCAN+rVV10": 360.2, "PBE0-D4": 336.3, "range": "23.9 kJ/mol, 7% of their mean size"}, "entropy_at_298_K_and_1_bar_J_per_mol_K": 255, "zero_point_change_kJ_per_mol": -1.7}], "vapour_pressure_over_the_crystal": {"°C": [25, 125, 175, 225], "log10_Pa": {"r²SCAN-D4": [-3.0, 2.9, 4.8, 6.3], "r²SCAN+rVV10": [-7.2, -0.3, 1.9, 3.7], "PBE0-D4": [-1.2, 4.1, 5.9, 7.3]}, "K_at_which_it_is_133_Pa_(1_Torr)": {"rev-vdW-DF2": 441, "r²SCAN-D4": 382, "r²SCAN+rVV10": 453, "PBE0-D4": 354, "range": "99 K, 24% of their mean size"}, "share_of_the_molecules_there": {"Hf2(C6H15NSi)2(NMe2)4": {"rev-vdW-DF2": 1.0, "r²SCAN-D4": 1.0, "r²SCAN+rVV10": 1.0, "PBE0-D4": 1.0}, "HfC10H27N3Si (the monomer)": {"rev-vdW-DF2": 8.1e-25, "r²SCAN-D4": 2.2e-31, "r²SCAN+rVV10": 4e-26, "PBE0-D4": 3.4e-34}}}, "parts_of_the_first_static_energy_kJ_per_mol": {"parting_the_rigid_molecules_in_rev-vdW-DF2": 160.9, "their_relaxing_in_the_gas_in_rev-vdW-DF2": -5.7, "the_D4_term_of_r²SCAN-D4": 94.3, "the_D4_term_of_PBE0-D4": 146.0}, "in_rev-vdW-DF2": {"mean_bonds_Å": {"relaxed_crystal": {"Hf–N": 2.047, "Hf to Hf (bridged, and perhaps no bond)": 3.034}, "gas": {"Hf–N": 2.048, "Hf to Hf (bridged, and perhaps no bond)": 3.041}}, "crystal": {"density_g_per_cm3": 1.681, "short_contacts_between_molecules_Å": {"C···H": 2.68, "H···H": 2.17, "C···C": 3.65}, "lowest_optical_modes_at_Γ_cm-1": "24 25 25 30 31 35 37 40 42 43 46 47", "space_group": "P2_1/c", "hall_symbol": "-P 2ybc", "cell_Å_and_degrees": [10.607, 12.835, 14.77, 90.0, 128.912, 90.0], "fractional_sites": "Hf 0.8223 0.9732 0.4077; Si 0.0800 0.7662 0.5116; N 0.6852 0.9196 0.4518; N 0.6945 0.9905 0.2327; N 0.0395 0.8992 0.4947; C 0.7474 0.9039 0.5707; C 0.5169 0.8881 0.3677; C 0.7219 0.9559 0.1531; C 0.5506 0.0547 0.1777; C 0.0685 0.5931 0.6329; C 0.3340 0.7848 0.4914; C 0.7551 0.7023 0.3156; C 0.0619 0.7123 0.6225; C 0.2921 0.7375 0.5649; C 0.9337 0.6966 0.3676; H 0.6779 0.9494 0.5903; H 0.8755 0.9280 0.6333; H 0.7402 0.8208 0.5885; H 0.5005 0.8039 0.3755; H 0.4717 0.9013 0.2780; H 0.4372 0.9316 0.3792; H 0.6194 0.9081 0.0814; H 0.8327 0.9082 0.1991; H 0.7366 0.0226 0.1123; H 0.5561 0.1263 0.1380; H 0.5354 0.0804 0.2420; H 0.4381 0.0121 0.1082; H 0.9607 0.5573 0.5529; H 0.0729 0.5665 0.7060; H 0.1757 0.5601 0.6469; H 0.2496 0.7582 0.4001; H 0.4575 0.7636 0.5251; H 0.3273 0.8707 0.4903; H 0.7377 0.6768 0.3785; H 0.6767 0.6534 0.2369; H 0.7062 0.7825 0.2884; H 0.1603 0.7482 0.7073; H 0.9479 0.7415 0.6010; H 0.3806 0.7638 0.6563; H 0.3053 0.6516 0.5682; H 0.9486 0.7284 0.3052; H 0.9723 0.6143 0.3807"}, "gas": {"Hf2(C6H15NSi)2(NMe2)4": {"search": "The learned potential OrbMol-v2 relaxed 72 shaken starts, with any groups turned, and no other isomer tried. DFT relaxed the shape that it has in the crystal's start, and the potential's lowest. The first ended lower, by 3.0 kJ/mol.", "ligand_atoms_at_bonding_distance": "Hf has 4 N (×2)", "dipole_D": 0.0, "symmetry_within_0.3_Å": {"symmetry_number": 1}, "lowest_modes_cm-1": "12 14 20 25 36 39 42 44 46 49 50 59", "structure_Å": "Hf -1.085 1.065 0.026; Hf 1.085 -1.065 -0.026; Si -1.669 -1.642 -1.994; Si 1.669 1.642 1.994; N -2.760 0.866 1.193; N -0.920 2.829 -0.997; N 2.760 -0.866 -1.193; N 0.920 -2.829 0.997; N -0.637 -0.602 -1.056; N 0.637 0.602 1.056; C -2.933 -0.210 2.154; C -3.906 1.759 1.167; C -0.418 3.044 -2.342; C -1.251 4.074 -0.324; C 2.933 0.210 -2.154; C 3.906 -1.759 -1.167; C 0.418 -3.044 2.342; C 1.251 -4.074 0.324; C -3.821 -3.540 -1.558; C 0.474 -2.344 -3.824; C -3.510 0.502 -2.572; C 3.821 3.540 1.558; C -0.474 2.344 3.824; C 3.510 -0.502 2.572; C -2.863 -2.568 -0.852; C -0.665 -2.920 -2.970; C -2.668 -0.603 -3.224; C 2.863 2.568 0.852; C 0.665 2.920 2.970; C 2.668 0.603 3.224; H -3.057 0.178 3.188; H -2.059 -0.881 2.152; H -3.829 -0.825 1.926; H -4.839 1.219 0.903; H -3.767 2.559 0.420; H -4.076 2.242 2.153; H -1.160 3.574 -2.975; H -0.189 2.081 -2.826; H 0.509 3.655 -2.343; H -0.372 4.746 -0.236; H -1.621 3.885 0.701; H -2.045 4.636 -0.860; H 3.057 -0.178 -3.188; H 2.059 0.881 -2.152; H 3.829 0.825 -1.926; H 4.839 -1.219 -0.903; H 3.767 -2.559 -0.420; H 4.076 -2.242 -2.153; H 1.160 -3.574 2.975; H 0.189 -2.081 2.826; H -0.509 -3.655 2.343; H 0.372 -4.746 0.236; H 1.621 -3.885 -0.701; H 2.045 -4.636 0.860; H -4.459 -3.017 -2.290; H -4.493 -4.047 -0.846; H -3.274 -4.324 -2.105; H 0.099 -1.606 -4.552; H 0.999 -3.128 -4.394; H 1.222 -1.833 -3.197; H -4.203 0.099 -1.816; H -4.111 1.060 -3.309; H -2.873 1.256 -2.069; H 4.459 3.017 2.290; H 4.493 4.047 0.846; H 3.274 4.324 2.105; H -0.099 1.606 4.552; H -0.999 3.128 4.394; H -1.222 1.833 3.197; H 4.203 -0.099 1.816; H 4.111 -1.060 3.309; H 2.873 -1.256 2.069; H -2.252 -3.108 -0.104; H -3.437 -1.819 -0.277; H -0.267 -3.670 -2.261; H -1.374 -3.476 -3.612; H -1.974 -0.161 -3.962; H -3.323 -1.284 -3.799; H 2.252 3.108 0.104; H 3.437 1.819 0.277; H 0.267 3.670 2.261; H 1.374 3.476 3.612; H 1.974 0.161 3.962; H 3.323 1.284 3.799"}, "HfC10H27N3Si (the monomer)": {"search": "The learned potential OrbMol-v2 relaxed 40 shaken starts, with its groups turned and its ligands swung about the metal. DFT relaxed the shape that it has in the crystal's start, and the potential's lowest. The second ended lower, by 1.1 kJ/mol.", "net_unpaired_electrons": 0, "ligand_atoms_at_bonding_distance": "Hf has 3 N", "dipole_D": 4.8, "symmetry_within_0.3_Å": {"symmetry_number": 1, "is_chiral": true}, "lowest_modes_cm-1": "11 30 35 41 56 61 72 74 93 98 111 130", "structure_Å": "Hf 0.502 -0.339 0.920; Si -0.887 1.682 -1.603; N -0.149 0.926 -0.253; N 1.889 -1.414 -0.119; N -1.106 -1.459 1.486; C 2.358 -1.152 -1.473; C 2.355 -2.713 0.347; C -2.501 -1.213 1.144; C -0.948 -2.772 2.097; C 1.571 3.017 -2.330; C -2.858 2.994 0.050; C -1.520 -0.900 -2.732; C 0.406 2.194 -2.896; C -1.829 3.237 -1.063; C -2.107 0.487 -2.434; H 3.466 -1.152 -1.517; H 1.993 -0.176 -1.819; H 2.000 -1.929 -2.180; H 3.462 -2.767 0.339; H 1.979 -3.541 -0.289; H 2.028 -2.914 1.381; H -2.882 -1.978 0.436; H -2.610 -0.226 0.679; H -3.144 -1.253 2.047; H 0.101 -2.964 2.382; H -1.262 -3.588 1.415; H -1.557 -2.860 3.019; H 1.219 3.966 -1.894; H 2.320 3.268 -3.099; H 2.087 2.466 -1.527; H -3.646 2.294 -0.274; H -3.359 3.924 0.367; H -2.377 2.554 0.938; H -0.663 -0.836 -3.423; H -2.260 -1.576 -3.190; H -1.154 -1.379 -1.808; H 0.794 1.280 -3.383; H -0.109 2.761 -3.695; H -1.090 3.988 -0.729; H -2.323 3.674 -1.952; H -2.996 0.383 -1.787; H -2.469 0.956 -3.369"}}}, "doubts": ["Some of these results are doubtful; see the notes after them."], "notes_on_the_results": {"doubts": ["Free Hf2(C6H15NSi)2(NMe2)4 has 2 modes under 15 cm⁻¹ in size. Unless it's only a group's turning, such a mode swings too far in the harmonic model, and each may overstate the pressure two to four times."]}, "run_times": ["r²SCAN single point on a molecule, to choose its spin, in VASP (84 atoms): 62 s on 32 vCPUs (Intel Xeon).", "rev-vdW-DF2 relaxation of a crystal and its cell in VASP (168 atoms): 930 s on 16 vCPUs (AMD EPYC).", "rev-vdW-DF2 force constants of a crystal by finite differences in VASP, 3 runs (168 atoms): 3,898 to 4,142 s each on 16 vCPUs (AMD EPYC, Intel Xeon).", "phonons and free energies from the force constants, in Phonopy (168 atoms): 7 s on 4 vCPUs (AMD EPYC).", "single points on a crystal, up to r²SCAN+rVV10, in VASP (168 atoms): 650 s on 16 vCPUs (Intel Xeon).", "single points on a crystal, up to PBE0, in VASP (168 atoms): 2,896 s on 32 vCPUs (AMD EPYC).", "rev-vdW-DF2 single point on a molecule in its crystal's shape, in VASP (84 atoms): 200 s on 32 vCPUs (AMD EPYC).", "a search of a molecule's shapes, with the learned potential OrbMol-v2, 3 runs (42 to 84 atoms): 157 to 599 s each on 8 vCPUs (AMD EPYC, Intel Xeon).", "rev-vdW-DF2 relaxation of a molecule in VASP, 2 runs (84 atoms): 1,002 to 1,523 s each on 32 vCPUs (AMD EPYC).", "rev-vdW-DF2 force constants of a molecule by finite differences in VASP, 12 runs (84 atoms): 1,225 to 2,854 s each on 32 vCPUs (AMD EPYC, Intel Xeon).", "single points on a molecule, up to r²SCAN+rVV10, in VASP (84 atoms): 523 s on 32 vCPUs (AMD EPYC).", "single points on a molecule, up to PBE0, in VASP (84 atoms): 390 s on 32 vCPUs (AMD EPYC).", "r²SCAN single point on a molecule, to choose its spin, in VASP, 2 runs (42 atoms): 83 to 204 s each on 16 vCPUs (AMD EPYC).", "rev-vdW-DF2 relaxation of a molecule in VASP, 2 runs (42 atoms): 877 to 1,196 s each on 16 vCPUs (AMD EPYC).", "rev-vdW-DF2 force constants of a molecule by finite differences in VASP, 6 runs (42 atoms): 1,581 to 1,990 s each on 16 vCPUs (AMD EPYC, Intel Xeon).", "single points on a molecule, up to r²SCAN+rVV10, in VASP (42 atoms): 544 s on 16 vCPUs (Intel Xeon).", "single points on a molecule, up to PBE0, in VASP (42 atoms): 185 s on 16 vCPUs (AMD EPYC)."]}